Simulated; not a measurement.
{"formula": "Sr2Ni2Cu", "space_group": "R-3m", "property": "electric field gradients and quadrupole couplings", "method": {"name": "r²SCAN+rVV10", "program": "our DFT code", "known_error": "In our tests on 74 crystals, 83 quadrupole couplings of various elements lay typically 10% from the measured ones, and within 25% four times in five, though small ones can be far off."}, "notes": ["The gradients are for atoms at rest. Vzz is the tensor's principal value of largest size. A coupling is the size of eQVzz/h, for the isotope's tabulated quadrupole moment Q (Stone, IAEA, INDC(NDS)-0833, 2021).", "The gradient at Ni is less sure than the known error says. In our repeats of gradients over 0.3 × 10²¹ V/m² that passed our other checks, our DFT code's and VASP's sizes differed by over a quarter at 17 of 48 sites of Ni and 12 of 44 of Ir, against 4% of all others."], "caution": "Some of these results are doubtful; see the notes after them.", "structure": {"cell": {"a": 4.102, "c": 26.555}, "sites": [["Sr", "6c", 0, 0, 0.424], ["Ni", "6c", 0, 0, 0.321], ["Cu", "3a", 0, 0, 0]], "relaxed_in": "r²SCAN+rVV10", "starting_structure": "a calculated one from the Alexandria database"}, "values": {"sites": {"Sr": {"Vzz_1e21_V_per_m2": -3.69, "asymmetry": 0.0, "isotope": "87Sr", "quadrupole_coupling_size_MHz": 27.2, "highest_NQR_line_MHz": 4.54}, "Ni": {"Vzz_1e21_V_per_m2": 4.62, "asymmetry": 0.0, "isotope": "61Ni", "quadrupole_coupling_size_MHz": 18.1, "highest_NQR_line_MHz": 9.05}, "Cu": {"Vzz_1e21_V_per_m2": 4.27, "asymmetry": 0.0, "Vzz_axis": "along c", "isotope": "63Cu", "quadrupole_coupling_size_MHz": 22.7, "highest_NQR_line_MHz": 11.4}}}, "ground_state": {"method": "r²SCAN+rVV10", "program": "our DFT code", "energy_above_hull_meV_per_atom": 31, "magnetic_order": "none"}, "notes_on_the_results": {"notes": ["By Löwdin's projections, Cu's d orbitals hold 9.72 electrons, and dxy + dx²−y² − (dxz + dyz)/2 − dz² is −0.06, with z along the axis of Vzz. These counts move charge from anions to cations, so they compare only between sites with like neighbours, and to about 0.03 electron. A positive imbalance makes Vzz more positive, but uneven p orbitals, which aren't counted, often outweigh it.", "At Sr and Ni, a coarser mesh of k-points may change the gradient by up to a quarter, or by 0.04 × 10²¹ V/m² where it is small."]}, "run_times": {"this_property": ["Our DFT code, r²SCAN+rVV10 single point with electric field gradients, 2 runs (5 atoms): 12 s (1,728 k-points) and 17 s (3,200 k-points) on 16 vCPUs (AMD EPYC).", "Our DFT code, r²SCAN+rVV10 single point (5 atoms, 722 k-points): 30 s on 4 vCPUs (AMD EPYC).", "Together these used 9.7 vCPU-minutes."]}}